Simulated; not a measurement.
{"formula": "KYGeS4", "space_group": "P2_1", "property": "Seebeck coefficient against doping and temperature", "of": {"carriers": "holes"}, "method": {"name": "Boltzmann equation at a constant relaxation time, on r²SCAN's bands with spin–orbit coupling and without rVV10", "program": "The DFT code and BoltzTraP2 26.3.1", "known_error": "In our only tests with gaps over 1 eV in r²SCAN, on three oxides and TiCoSb, whose gaps reach 2.2 eV, it fell short of all 14 measured coefficients, typically by a third."}, "notes": ["BoltzTraP2 interpolated the bands from 399 k-points that symmetry leaves distinct, and misses further points near the edges by about 1 meV.", "Each mass is that of one parabolic band with as many holes and the same conductivity or Seebeck coefficient.", "While one sign of carrier conducts, the coefficient depends on how the relaxation time changes with energy, and not on its length. The second set of values has scattering in proportion to the density of states, which in doped crystals missed measurements by more, nearly always falling short, and sometimes had the wrong sign.", "The highest power factor is sought among the dopings of 10¹⁷ to 10²¹ per cm³ that give the coefficient the carriers' own sign, and leave the Fermi level within 0.5 eV of the gap.", "Doping only moves the Fermi level in the static crystal's bands, which is crude at 10²¹ per cm³. Phonon drag and polarons are left out, and whether the crystal can be so doped or so heated isn't calculated.", "The remaining notes are on the crystal's structure and ground state.", "The gap in r²SCAN+rVV10 is typically 20 to 30% too narrow, by our tests."], "caution": "Some of these results are doubtful; see the notes after them.", "structure": {"cell": {"a": 6.462, "b": 6.639, "c": 8.515, "beta": 107.81}, "sites": [["K", "2a", 0.2393, 0, 0.4375], ["Y", "2a", 0.2698, 0.0158, 0.9476], ["Ge", "2a", 0.2782, 0.4812, 0.1777], ["S", "2a", 0.0667, 0.4173, 0.9247], ["S", "2a", 0.0764, 0.4787, 0.3411], ["S", "2a", 0.4717, 0.7417, 0.7773], ["S", "2a", 0.4859, 0.752, 0.2057]], "relaxed_in": "r²SCAN+rVV10", "starting_structure": "a calculated one from the Materials Project"}, "values": {"net_doping_per_cm3": [1e+18, 1e+19, 1e+20, 1e+21], "seebeck_coefficient_microvolt_per_K": {"300 K": [575, 377, 188, 46], "600 K": [663, 465, 270, 102], "900 K": [722, 524, 328, 148]}, "seebeck_coefficient_with_scattering_by_density_of_states_microvolt_per_K": {"300 K": [516, 319, 139, -16], "600 K": [603, 405, 210, 30], "900 K": [657, 459, 262, 74]}, "seebeck_coefficient_by_axis_microvolt_per_K": {"best conducting": {"300 K": [576, 378, 189, 45], "600 K": [662, 464, 269, 99], "900 K": [718, 520, 323, 141]}, "second": {"300 K": [569, 372, 182, 37], "600 K": [661, 463, 269, 115], "900 K": [744, 546, 351, 187]}, "third": {"300 K": [548, 351, 167, 116], "600 K": [700, 503, 314, 172], "900 K": [790, 592, 397, 221]}}, "conductivity_over_relaxation_time_1e18_per_ohm_m_s": {"300 K": [0.03, 0.3, 2.9, 17], "600 K": [0.021, 0.21, 2.0, 14], "900 K": [0.015, 0.15, 1.4, 11]}, "conductivity_over_relaxation_time_by_axis_1e18_per_ohm_m_s": {"best conducting": {"300 K": [0.082, 0.81, 7.7, 47], "600 K": [0.057, 0.57, 5.5, 37], "900 K": [0.039, 0.39, 3.8, 29]}, "second": {"300 K": [0.0072, 0.071, 0.66, 3.5], "600 K": [0.0048, 0.048, 0.45, 3.0], "900 K": [0.0034, 0.034, 0.33, 2.7]}, "third": {"300 K": [0.0023, 0.022, 0.19, 1.4], "600 K": [0.0016, 0.016, 0.15, 1.4], "900 K": [0.0014, 0.014, 0.14, 1.3]}}, "fermi_level_below_the_valence_band_top_eV": {"300 K": [-0.11, -0.05, 0.02, 0.15], "600 K": [-0.29, -0.17, -0.04, 0.12], "900 K": [-0.49, -0.31, -0.13, 0.07]}, "conductivity_mass_in_electron_masses": {"300 K": [0.93, 0.93, 0.99, 1.6], "600 K": [1.3, 1.3, 1.4, 2.0], "900 K": [1.9, 1.9, 2.0, 2.6]}, "seebeck_mass_in_electron_masses": {"300 K": [1.9, 1.9, 1.9, 1.6], "600 K": [1.9, 1.9, 1.9, 1.9], "900 K": [2.0, 2.0, 2.0, 2.0]}, "highest_power_factor_over_relaxation_time_1e10_W_per_m_K2_s": {"300 K": 10, "600 K": 18, "900 K": 25}, "doping_at_that_power_factor_per_cm3": {"300 K": 1e+20, "600 K": 3e+20, "900 K": 7e+20}, "seebeck_coefficient_at_that_power_factor_microvolt_per_K": {"300 K": 162, "600 K": 176, "900 K": 178}, "gap_of_these_bands_eV": 2.81}, "ground_state": {"method": "r²SCAN+rVV10", "program": "dft", "energy_above_hull_meV_per_atom": 0, "magnetic_order": "none"}, "notes_on_the_results": {"notes": ["The bands have a gap of 2.81 eV, against a gap of 2.82 eV without spin–orbit coupling.", "Within 0.3 eV of their top, the valence bands have maxima at Γ (one valley) and at the zone-boundary point k = (0, 0, 0.5) (one valley, 0.15 eV lower). Here k is in the reciprocal axes of the conventional cell. Valleys with a barrier of under 15 meV between them count as one.", "The values without an axis are for grains of all orientations side by side. In so low a symmetry the axes are the conductivity's principal ones, which are found anew at each doping and temperature. It can conduct under 5% as well along the third as it does at best, so the coefficient there is of little use."]}, "run_times": {"this_property": ["r²SCAN single point (14 atoms, 30 k-points): 14 s on 4 vCPUs (AMD EPYC).", "r²SCAN single point (14 atoms, 120 k-points): 9 s on 16 vCPUs (AMD EPYC).", "r²SCAN single point with band energies (14 atoms, 30 k-points, bands at 75 k-points): 16 s on 16 vCPUs (AMD EPYC).", "r²SCAN single point with band energies (14 atoms, 30 k-points, bands at 20 k-points): 19 s on 4 vCPUs (AMD EPYC).", "r²SCAN+SOC single point with band energies, 3 runs (14 atoms, 30 k-points): from 41 s (bands at 39 k-points) to 2.4 min (bands at 260 k-points) on 16 vCPUs (AMD EPYC), summing to 4.1 min.", "BoltzTraP2, band interpolation and Boltzmann transport (14 atoms, 28 bands, 399 irreducible k-points): 7 s on 4 vCPUs (Intel Xeon).", "BoltzTraP2, band interpolation and search for valleys (14 atoms, 28 bands, 399 irreducible k-points): 3 s on 4 vCPUs (Intel Xeon).", "Together these used 75 vCPU-minutes."]}}